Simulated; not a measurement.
{"formula": "RbK2OI", "space_group": "P4/mmm", "property": "effective masses", "method": {"name": "r²SCAN+rVV10 without spin–orbit coupling or phonons, as the bare bands' conductivity masses, averaged over each edge's carriers at 300 K", "program": "The DFT code and BoltzTraP2 26.3.1", "known_error": "In our tests against HSE06 with spin–orbit coupling, r²SCAN's mean masses were 8% off for the electrons of 12 semiconductors and 13% off for the holes of nine, which were mostly too light."}, "notes": ["A carrier's mass is the harmonic mean over directions.", "The distance to the next band is the least at one k-point, among the states within 0.1 eV of the edge.", "The remaining notes are on the crystal's structure and ground state.", "The gap in r²SCAN+rVV10 is typically 20 to 30% too narrow, by our tests."], "structure": {"cell": {"a": 5.269, "c": 5.514}, "sites": [["Rb", "1a", 0, 0, 0], ["K", "2e", 0, 0.5, 0.5], ["O", "1b", 0, 0, 0.5], ["I", "1c", 0.5, 0.5, 0]], "relaxed_in": "r²SCAN+rVV10", "starting_structure": "a calculated one, made by putting other elements into a structure from the Materials Project or the Crystallography Open Database and relaxing it with the learned potential PET-OMat"}, "values": {"electron_mass_mₑ": 0.36, "electron_masses_by_direction_mₑ": {"in the ab plane": 0.39, "along c": 0.31}, "electron_density_of_states_mass_mₑ": 0.35, "effective_density_of_conduction_states_at_300_K_per_cm3": 5.2e+18, "conduction_bottom_at": "Γ", "distance_to_the_next_conduction_band_eV": 0.62, "hole_mass_mₑ": 1.4, "hole_masses_by_direction_mₑ": {"in the ab plane": 8.3, "along c": 0.52}, "hole_density_of_states_mass_mₑ": 2.7, "effective_density_of_valence_states_at_300_K_per_cm3": 1.1e+20, "valence_top_at": "Γ", "distance_to_the_next_valence_band_eV": 0.11}, "ground_state": {"method": "r²SCAN+rVV10", "program": "dft", "energy_above_hull_meV_per_atom": 16, "magnetic_order": "none"}, "run_times": {"this_property": ["r²SCAN+rVV10 single point with band energies, 3 runs (5 atoms, 54 k-points): from 10 s (bands at 45 k-points) to 15 s (bands at 170 k-points) on 4 vCPUs (Intel Xeon), summing to 35 s.", "r²SCAN+rVV10 single point with band energies, 3 runs (5 atoms, 54 k-points): from 5 s to 12 s (both of those: bands at 320 k-points) on 16 vCPUs, summing to 23 s.", "BoltzTraP2, band interpolation and Boltzmann transport (5 atoms, 4 bands, 484 irreducible k-points): 15 s on 4 vCPUs (AMD EPYC).", "Together these used 9.5 vCPU-minutes."]}}